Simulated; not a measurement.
{"formula": "TiGeTe6", "space_group": "C2/m", "property": "band gap under pressure", "method": {"name": "r²SCAN+rVV10, from cells of slightly less and more volume with the shape and atoms relaxed, at 0 K", "program": "dft", "known_error": "In our tests of r²SCAN on nine mostly stiff crystals without moments, the gap's dE/d ln V was on average 1.0 eV from the measured one and its dE/dP 7 meV per GPa, though a soft crystal's error per GPa can be many times that."}, "notes": ["Its molecules, chains or layers are only weakly bound to one another, so the modulus, and any slope per GPa, is rough.", "The slopes leave out spin–orbit coupling, which can change them."], "caution": "The crystal's structure or ground state is in some doubt; see the notes after the results.", "structure": {"cell": {"a": 14.289, "b": 3.916, "c": 17.631, "beta": 104.96}, "sites": [["Ti", "4i", 0.2357, 0, 0.2598], ["Ge", "4i", 0.2203, 0, 0.4066], ["Te", "4i", 0.0893, 0, 0.1163], ["Te", "4i", 0.1281, 0, 0.6545], ["Te", "4i", 0.1831, 0, 0.8202], ["Te", "4i", 0.3456, 0, 0.9812], ["Te", "4i", 0.3746, 0, 0.5361], ["Te", "4i", 0.4149, 0, 0.7459]], "relaxed_in": "r²SCAN+rVV10", "starting_structure": "a calculated one from the Materials Project"}, "values": {"gap_slope_with_pressure_meV_per_GPa": -80.5, "gap_slope_with_log_volume_eV": 1.81, "least_direct_gap_slope_with_log_volume_eV": 1.87, "hydrostatic_bulk_modulus_GPa": 22.5}, "ground_state": {"method": "r²SCAN+rVV10", "program": "dft", "energy_above_hull_meV_per_atom": 0, "band_gap_eV": 0.38, "band_gap_with_spin_orbit_eV": 0.33, "magnetic_order": "none"}, "notes_on_the_results": {"notes": ["With 1% less and more volume (steps of 0.01 in ln V), and the shape and atoms relaxed, the pressure changes by +0.24 and −0.21 GPa, which is a bulk modulus of 22.5 GPa. Each 1% of volume changes a by 0.57%, b by 0.12% and c by 0.30%, and the angles too.", "The r²SCAN+rVV10 gap changes by −18 meV when squeezed and by +18 meV when stretched, so dE/d ln V is 1.81 eV and dE/dP is −80.5 meV per GPa.", "The least direct gap changes by −17 meV when squeezed and by +20 meV when stretched, so its dE/d ln V is 1.87 eV and its dE/dP is −83.3 meV per GPa.", "The remaining notes are on the crystal's structure and ground state.", "In r²SCAN+rVV10, a gap as narrow as this crystal's is often half the real one, or less."]}, "run_times": {"this_property": ["r²SCAN+rVV10 relaxation in a fixed cell, 9 runs (16 atoms, 90 k-points): from 17 s (1 step) to 53 s (6 steps) on 16 vCPUs (AMD EPYC), summing to 5.1 min.", "r²SCAN+rVV10 single point with band energies, 3 runs (16 atoms, 60 k-points): from 14 s to 18 s (both of those: bands at 35 k-points) on 16 vCPUs (AMD EPYC), summing to 46 s.", "Together these used 94 vCPU-minutes."]}}